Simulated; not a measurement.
{"formula": "Zr6BSb2", "space_group": "P-62m", "property": "electric field gradients and quadrupole couplings", "method": {"name": "r²SCAN", "program": "dft", "known_error": "In our tests on 74 crystals, 83 quadrupole couplings of various elements lay typically 10% from the measured ones, and within 25% four times in five, though small ones can be far off."}, "notes": ["The gradients are for atoms at rest. Vzz is the tensor's principal value of largest size. A coupling is the size of eQVzz/h, for the isotope's tabulated quadrupole moment Q (Stone, IAEA, INDC(NDS)-0833, 2021). A site's number counts its element's sites in the structure's order.", "Spin–orbit coupling is left out, which can move the gradients at and beside Sb. In our tests it moved some heavy elements' by next to nothing, and Bi's in Bi₂Se₃ by over half."], "caution": "Some of these results are doubtful; see the notes after them.", "structure": {"cell": {"a": 7.557, "c": 3.755}, "sites": [["Zr", "3f", 0.3935, 0, 0], ["Zr", "3g", 0.7689, 0, 0.5], ["B", "1a", 0, 0, 0], ["Sb", "2d", "1/3", "2/3", 0.5]], "relaxed_in": "r²SCAN", "starting_structure": "a guess, made by putting other elements into another crystal's structure, and relaxing or resizing it with learned potentials"}, "values": {"sites": {"Zr1": {"Vzz_1e21_V_per_m2": 4.9, "asymmetry": 0.49, "isotope": "91Zr", "quadrupole_coupling_size_MHz": 20.8, "highest_NQR_line_MHz": 6.0}, "Zr2": {"Vzz_1e21_V_per_m2": 2.72, "asymmetry": 0.25, "isotope": "91Zr", "quadrupole_coupling_size_MHz": 11.6, "highest_NQR_line_MHz": 3.42}, "B": {"Vzz_1e21_V_per_m2": -0.86, "asymmetry": 0.0, "isotope": "11B", "quadrupole_coupling_size_MHz": 0.842, "highest_NQR_line_MHz": 0.421}, "Sb": {"Vzz_1e21_V_per_m2": 0.55, "asymmetry": 0.0, "Vzz_axis": "along c", "isotope": "121Sb", "quadrupole_coupling_size_MHz": 7.16, "highest_NQR_line_MHz": 2.15}}}, "ground_state": {"method": "r²SCAN", "program": "dft", "energy_above_hull_meV_per_atom": 0, "magnetic_order": "none"}, "notes_on_the_results": {"notes": ["By Löwdin's projections, Sb's p orbital along the axis of Vzz holds 1.24 electrons, and the two across it 1.26 each on average. These counts move charge from anions to cations, so they compare only between sites with like neighbours, and to about 0.03 electron. In our tests an imbalance of under 0.2 electron followed the gradient poorly.", "At Zr1, Zr2 and B, a coarser mesh of k-points may change the gradient by up to a quarter, or by 0.04 × 10²¹ V/m² where it is small."]}, "run_times": {"this_property": ["r²SCAN single point with electric field gradients (9 atoms, 2,662 k-points): 16 s on 16 vCPUs (AMD EPYC).", "r²SCAN single point with electric field gradients (9 atoms, 1,377 k-points): 31 s on 4 vCPUs (AMD EPYC).", "r²SCAN single point (9 atoms, 637 k-points): 24 s on 4 vCPUs (AMD EPYC).", "Together these used 7.9 vCPU-minutes."]}}